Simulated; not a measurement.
{"formula": "ScMgZn4", "space_group": "P6/mmm", "property": "orbital make-up of the electronic states", "method": {"name": "r²SCAN, with Löwdin's projections of the states", "program": "our DFT code", "known_error": "In our tests on 61 crystals, our DFT code and VASP agreed within 0.05 eV on a centre and 1 point on a share nine times in ten, but another choice of orbitals often changes a share by 10 to 60% of itself, and typically moves a centre by 0.1 eV, or by 0.3 for an early metal's d and 0.7 for a metal's p."}, "notes": ["Our DFT code projects the states on free atoms' orbitals, made orthogonal by Löwdin's method, and our own script averages over energy, so counts and shares are approximate.", "A shell's centre is the mean energy of the middle 80% of its filled states, over all its element's atoms, and its marks are the means around their 10% and 90% points. Its count includes its share of the bonds, so a formally empty shell has one too.", "In our tests against measurement (in arXiv:1505.05245 and arXiv:2007.11150), r²SCAN put the d states of Zn and Cd 1.6 to 3.2 eV too high.", "Energies are from the Fermi level, and states are counted down to −17 eV. A shell may have gaps between its marks, so its centre is a mean and needn't be a level. Weight in a distant band can pull a mark far out, and the centre too.", "Densities of states are of both spins, and are converged to about 5%, except beside narrow peaks and in dips. Those at the Fermi level are averaged over about 0.1 eV, so beside a steep edge they take in its tail.", "The d shell of Sc is wide enough to take in part of the neighbours' states, so its weight in the filled states and at the Fermi level can be too high."], "caution": "Some of these results are doubtful; see the notes after them.", "values": {"filled_shells": {"Sc 3d": {"electrons_per_atom": 2.5, "centre_eV": -1.63, "lower_mark_eV": -5.3, "upper_mark_eV": -0.2}, "Zn 3d": {"electrons_per_atom": 10.0, "centre_eV": -7.42, "lower_mark_eV": -7.9, "upper_mark_eV": -6.9}}, "states_at_the_fermi_level_per_eV_per_atom": 0.47, "mean_states_per_eV_per_atom_in_ranges_from_the_fermi_level": {"−1.5 to 0 eV": 0.45, "−0.3 to 0 eV": 0.46, "0 to 0.3 eV": 0.37, "0 to 1.5 eV": 0.33}, "shares_at_the_fermi_level_percent": {"Sc 3d": 45, "Zn 3d": 1, "the rest": 54}, "states_at_the_fermi_level_per_eV_per_atom_of_its_element": {"Sc 3d": 1.26, "Zn 3d": 0.009}}, "structure": {"cell": {"a": 4.34, "c": 6.174}, "sites": [["Sc", "1a", 0, 0, 0], ["Mg", "1b", 0, 0, 0.5], ["Zn", "4h", "1/3", "2/3", 0.2382]], "relaxed_in": "r²SCAN", "starting_structure": "a guess, made by putting other elements into another crystal's structure, and relaxing or resizing it with learned potentials"}, "ground_state": {"method": "r²SCAN", "program": "our DFT code", "energy_above_hull_meV_per_atom": 0, "magnetic_order": "none"}, "notes_on_the_results": {"notes": ["Within 1.5 eV of the Fermi level the density of states, per eV and atom and averaged over about 0.1 eV, is highest (0.47) at −0.55 eV. Within 1.5 eV of the Fermi level it is lowest (0.24) at the upper end of that range.", "The rest of the states lies in shells that aren't named, such as most elements' outer s, or in no orbital, as between the atoms. At the Fermi level it is so large that the named shells are a poor description. Most metals' empty p shells aren't projected on, so their neighbours' counts and shares take in part of that weight."]}, "run_times": {"this_property": ["Our DFT code, r²SCAN single point with density of states (6 atoms, 600 k-points, 3,564-point k-mesh for the density of states): 23 s on 4 vCPUs (AMD EPYC)."]}}